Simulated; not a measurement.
{"formula": "Sr2FeIrO6", "space_group": "C2/m", "property": "phonon spectrum", "method": {"name": "harmonic phonons by finite displacements in r²SCAN+U", "program": "Our DFT code for the forces and phonopy 4.13 for the dynamical matrices, with our own scripts for the force constants, their interpolation and the sums", "known_error": "In our tests of r²SCAN, 11 of 136 crystals with a measured structure had an imaginary mode, and in 7 crystals whose lowest mode was at 20i to 73i cm⁻¹, VASP's lay within 9 cm⁻¹ of it. Those tests had phonopy's usual interpolation, and not this one, which hasn't been tested against measurement. It's least sure for the softest sound waves, which it can make too stiff or too soft, above all in layers, chains or molecules."}, "notes": ["The force constants are from frozen waves at 8 distinct wavevectors, on a superlattice that is at least 11 Å across. The softest waves were calculated again with more k-points.", "Its magnetic state has less symmetry than its space group, as has any distortion that comes with it, which can split modes, and where it makes two kinds of one named point, the softer is listed.", "The electrons are smeared by 0.15 eV, which weakens any anomaly that comes from the Fermi surface.", "The zone's boundary is listed only where a wave doubles the cell.", "r²SCAN can invent an imaginary mode in a magnetic metal: in our test it gave a stable ferromagnet (hcp Co) a large one, in two programs.", "The k-points can move a metal's low modes far: in our tests a denser mesh raised one by half in one metal, and made a large imaginary one real in another.", "A negative frequency is an imaginary one.", "Wavevectors q are in the reciprocal axes of the conventional cell.", "The values leave out spin–orbit coupling.", "The remaining notes are on the crystal's structure and ground state.", "The magnetic orders were compared without spin–orbit coupling, which is strong on Ir, and can change which is lowest.", "r²SCAN+U can choose the wrong magnetic order, or give one to a crystal that really has none."], "caution": "Some of these results are doubtful; see the notes after them.", "structure": {"cell": {"a": 9.629, "b": 5.552, "c": 5.596, "beta": 125.49}, "sites": [["Sr", "4i", 0.2499, 0, 0.7483], ["Fe", "2a", 0, 0, 0], ["Ir", "2d", 0, 0.5, 0.5], ["O", "4i", 0.2526, 0, 0.2074], ["O", "8j", 0.0235, 0.2525, 0.2766]], "relaxed_in": "r²SCAN+U (U = 2.5 eV on Fe)", "starting_structure": "a calculated one from the Materials Project"}, "values": {"has_imaginary_modes": true, "most_imaginary_frequency_cm-1": -30, "most_imaginary_at": "q = (1, 0, 0)", "highest_frequency_cm-1": 765, "optical_frequencies_at_gamma_cm-1": [47, 53, 130, 133, 134, 135, 138, 148, 164, 262, 263, 267, 287, 298, 320, 337, 344, 357, 370, 379, 390, 579, 580, 599, 605, 611, 765], "frequencies_at_zone_boundary_cm-1": {"q = (1, 0, 0)": [-30, 88, 111, 114, 120, 122, 132, 132, 143, 149, 235, 244, 244, 262, 277, 282, 307, 309, 323, 326, 359, 381, 411, 415, 507, 556, 594, 599, 605, 724], "q = (1/2, 1/2, 1/2)": [68, 97, 103, 105, 111, 114, 129, 130, 149, 164, 233, 251, 255, 260, 263, 294, 299, 304, 316, 335, 366, 368, 410, 418, 513, 554, 597, 600, 603, 725], "q = (0, 0, 1/2)": [82, 88, 96, 111, 115, 120, 146, 154, 167, 181, 184, 205, 234, 242, 250, 259, 295, 320, 323, 337, 362, 368, 382, 427, 557, 564, 599, 601, 631, 743], "q = (1, 0, 1/2)": [82, 92, 102, 108, 115, 118, 140, 157, 159, 183, 185, 209, 234, 241, 253, 259, 300, 314, 326, 342, 355, 372, 373, 429, 558, 563, 596, 605, 632, 744], "q = (1/2, 1/2, 0)": [86, 95, 101, 110, 116, 120, 147, 162, 171, 178, 190, 211, 234, 250, 252, 269, 292, 305, 329, 347, 363, 365, 378, 414, 561, 562, 595, 602, 625, 742]}, "dispersion_cm-1": {"(ζ, 0, 0)": {"ζ = 0": [0, 0, 0, 47, 53, 130, 133, 134, 135, 138, 148, 164, 262, 263, 267, 287, 299, 320, 337, 344, 357, 370, 379, 390, 579, 580, 599, 605, 611, 765], "ζ = 1/2*": [-20, 65, 84, 110, 120, 124, 133, 135, 145, 152, 159, 210, 245, 259, 265, 281, 308, 317, 325, 337, 370, 375, 390, 397, 548, 569, 600, 606, 611, 747], "ζ = 1": [-30, 88, 111, 114, 120, 122, 132, 132, 143, 149, 235, 244, 244, 262, 277, 282, 307, 309, 323, 326, 359, 381, 411, 415, 507, 556, 594, 599, 605, 724]}, "(0, ζ, 0)": {"ζ = 0": [0, 0, 0, 47, 53, 130, 133, 134, 135, 138, 148, 164, 262, 263, 267, 287, 299, 320, 337, 344, 357, 370, 379, 390, 579, 580, 599, 605, 611, 765], "ζ = 1/2*": [79, 85, 106, 119, 121, 126, 130, 158, 162, 166, 193, 211, 238, 248, 262, 287, 294, 313, 318, 348, 362, 370, 395, 401, 551, 555, 600, 608, 613, 738], "ζ = 1": [-30, 88, 111, 114, 120, 122, 132, 132, 143, 149, 235, 244, 244, 262, 277, 282, 307, 309, 323, 326, 359, 381, 411, 415, 507, 556, 594, 599, 605, 724]}, "(0, 0, ζ)": {"ζ = 0": [0, 0, 0, 47, 53, 130, 133, 134, 135, 138, 148, 164, 262, 263, 267, 287, 299, 320, 337, 344, 357, 370, 379, 390, 579, 580, 599, 605, 611, 765], "ζ = 1/4*": [49, 59, 98, 110, 124, 125, 126, 131, 139, 141, 144, 190, 255, 255, 263, 273, 304, 323, 323, 338, 364, 369, 380, 408, 566, 570, 601, 604, 620, 753], "ζ = 1/2": [82, 88, 96, 111, 115, 120, 146, 154, 167, 181, 184, 205, 234, 242, 250, 259, 295, 320, 323, 337, 362, 368, 382, 427, 557, 564, 599, 601, 631, 743]}}, "density_of_states": {"bin_width_cm-1": 40, "percent_of_modes": [0, 3, 14, 13, 6, 5, 10, 9, 10, 6, 4, 0, 0, 5, 4, 7, 0, 0, 3, 0], "percent_imaginary": "<0.1"}, "mean_frequency_cm-1": null, "zero_point_energy_meV_per_atom": null, "vibrational_entropy_J_per_K_mol_atoms": null, "isochoric_heat_capacity_J_per_K_mol_atoms": null}, "ground_state": {"method": "r²SCAN+U", "program": "our DFT code", "energy_above_hull_meV_per_atom": 0, "magnetic_order": "ferromagnetic"}, "notes_on_the_results": {"notes": ["For the interpolation, each force constant is shared among its pair's periodic images, with weights that fall as the seventh power of their distance, and the shares are then adjusted to meet Born and Huang's conditions of rotational invariance and zero stress. That leaves the modes at the superlattice's own wavevectors as they were calculated.", "There are imaginary modes at 1 of the 8 wavevectors that were calculated. The lowest calculated mode is 30i cm⁻¹ at the zone-boundary point q = (1, 0, 0). It has 66% of its kinetic energy on O and 34% on Sr. O moves furthest. So the crystal, as calculated, would distort at 0 K, unless zero-point motion prevents it. Heat can make such a structure stable, which harmonic phonons can't show.", "The sums over the modes don't count as values, since they need every mode to be real. With every imaginary mode taken as a real one of the same size, the sums over the zone give a mean frequency of 304 cm⁻¹, a zero-point energy of 56.5 meV per atom, and at 298 K an entropy of 22.9 and a heat capacity of 20.3 J/(K·mol of atoms). The lowest gap in the spectrum runs from 429 to 507 cm⁻¹.", "It's calculated as a metal, without LO–TO splitting, so if the real crystal has a gap, the top of each band of modes may be too low.", "The forces are those of its calculated ferromagnetic order at 0 K.", "The dispersion's lines are in the reciprocal axes of the conventional cell, and run from Γ up to the wave that doubles the primitive cell. A point with * is interpolated, which is least sure for the lowest branches, and can make a real mode imaginary, or an imaginary one real. The moments make some equivalent directions unlike. Each line is only one of those, and its indices don't say which.", "The remaining notes are on the crystal's structure and ground state.", "The crystal's relaxation began in space group P-1 with 10 atoms in the primitive cell, and ended within 0.03 Å of the higher symmetry of space group C2/m.", "The crystal comes out as a metal with its U, which suits insulators: a U favours moments, and an order of charges or orbitals that would open a gap can be missed."]}, "run_times": {"this_property": ["Our DFT code, r²SCAN+U single point, 170 runs (spin-polarised): from 19 s (10 atoms, 8×8×8 k-mesh) to 4.8 min (20 atoms, 840 k-points) on 16 vCPUs, summing to 3.2 h.", "phonopy, phonon spectrum and thermal properties from given force constants (10 atoms): 3 s on 4 vCPUs (Intel Xeon).", "phonopy, phonon spectrum and thermal properties from given force constants (10 atoms): 5 s on 1 vCPU (Intel Xeon).", "phonopy, phonon density of states from given force constants (10 atoms): 2 s on 1 vCPU (Intel Xeon).", "phonopy, phonon dispersion from given force constants (10 atoms): 1 s on 1 vCPU (Intel Xeon).", "Together these used 51 vCPU-hours."]}}